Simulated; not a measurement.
{"material": "amorphous SiO₂/largely crystalline HfO₂ with an oxide layer of C, at 3.6×10¹⁴ cations/cm²", "family": "thinner and thicker dipole layers between amorphous silica and largely crystalline hafnia", "design": {"dopant": "C", "codopant": null, "share": 50, "cations": 4}, "added_cations_1e14_per_cm2": {"C": 3.63}, "method": "Learned potentials made this structure. NEP89 quenched the two films, and PET-MAD relaxed them, and then, with every mass set to 25 u, melted the middle of the stack at 5000 K, held it at 3200 K for 4.5 ps, cooled it to 1400 K in 9 ps and then to 100 K, and relaxed it. r²SCAN at 500 eV (PAW, Γ point, dipole correction) then relaxed it for up to 12 steps, towards 0.12 eV/Å. Atoms tagged 0 stayed where the potentials put them, and those tagged 2 moved as one body. The undoped stacks' and crystalline oxides' values were calculated beforehand in the DFT code, with the same PAW files. A threshold shift is the vacuum step of a blank, which is the same stack with a layer of HfO₂, less this stack's. In trials with C alone, at eight cations a cell, no chain of bonds joined the silica to the hafnia in 12 of 16 cells. The shift of such a cell is that of two separate faces with the oxide between them, and not of a bonded gate stack. About half of the carbon was free CO₂. The blank's layer has as many cations as this one. What HSE06 adds to the blank is taken from a blank with eight. No cell was tested for whether bonds still join the silica to the hafnia.", "check_against_measurements": "At this dose the method failed its check. With La, Al and Y, mean shifts from the blank were 0.165 V off, where predicting no shift gives 0.166, though the three came out in the measured order. From the stack with no layer, which wasn't the check's zero, they were 0.05 V off. The measured values were interpolated or scaled from other doses, and the other elements and quantities are unchecked at this one. No measured shift was compared for C.", "limits": "There is no silicon channel, gate metal or fixed charge, and the layer was put at the interface by hand. The potentials have no explicit long-range electrostatics. PET-MAD's energies favour large dipoles more than r²SCAN's do, so it probably exaggerates differences between layers. The slab's free faces can set its gap. The melt's height is fixed by an assumed volume for each oxide, which the added thickness mostly repeats.", "note": "This is one small glass. Its step scatters from glass to glass by 0.6 to 1.2 V, depending on the layer, so only the mean of many is a prediction. A state's shares are as the DFT code divides it among the atoms, and another division would give other shares.", "zero_of_the_shifts": "The blank only adds HfO₂ to HfO₂, which should shift nothing, yet its vacuum step lies 0.21 ± 0.05 V from that of the stack with no layer, for an unknown cause. So the zero of these shifts is unsure by about that much, and those from the blank were mostly more negative than the measured ones.", "r2SCAN": {"vacuum_step_hafnia_less_silica_eV": -1.072, "slab_gap_eV": 4.551, "highest_filled_state_shares": {"O": 0.96, "Si": 0.0, "Hf": 0.04, "C": 0.0}, "lowest_empty_state_shares": {"O": 0.4, "Si": 0.0, "Hf": 0.6, "C": 0.0}, "threshold_shift_V": -0.331, "largest_force_left_eV_per_angstrom": 0.505, "dopants": {"C": {"effective_coordination_number": 2.47, "oxygen_bond_angstrom": 1.22, "share_of_its_oxygens_on_Si": 0.0, "share_of_its_oxygens_on_Hf": 0.7}}, "Si_O_Si_bridges": 47, "oxygens_on_one_Si": 2, "O_O_bonds": 0}, "structure_from_the_learned_potentials": {"cell_angstrom": [10.5, 10.5, 28.0], "elements": "O O O Si O Si Si Si Si O O O Si O O Si O O Si O Si O O Si O Si O Si O Si O O O O O Si O O Si O Si O O O O O O Si O O O O O O O Si O Si Si Si Si O Si O O O O O Si O O O O Hf O Hf Hf O O O O O O O O O Hf Hf O O O Hf O Hf O O O O Hf O Hf O O O Hf O Hf Hf O O O O Hf Hf Hf O Hf Hf O Hf O O O Hf Hf Hf O O O Hf O Hf O O O O O O O O Hf O O O O O C C C O C O O O O O", "tags": "101001111001011111000011000010001111110101010010000100011110101101010100221221221222211121211122222122112111212212211112111122121221112121111222111111111111", "positions_angstrom": [[2.742, 5.386, 10.163], [8.64, 5.703, 7.318], [2.31, 9.836, 8.876], [5.654, 4.928, 6.508], [6.681, 10.021, 8.618], [5.965, 0.941, 8.874], [0.436, 3.776, 11.689], [2.688, 6.626, 11.255], [1.628, 4.833, 9.079], [6.353, 4.644, 7.955], [8.553, 8.902, 7.2], [0.242, 2.191, 11.834], [1.719, 0.686, 8.299], [8.236, 0.74, 11.799], [7.623, 6.126, 11.574], [9.28, 10.088, 11.213], [4.575, 0.804, 9.718], [0.371, 10.281, 11.508], [2.967, 1.622, 5.73], [2.766, 3.223, 5.419], [8.082, 9.222, 8.697], [2.188, 3.916, 7.788], [7.891, 7.794, 9.479], [1.235, 1.12, 11.17], [8.873, 7.211, 5.171], [7.969, 4.474, 8.165], [9.904, 9.843, 5.159], [2.728, 4.519, 6.373], [9.59, 4.583, 12.068], [0.227, 0.651, 5.7], [0.451, 7.987, 6.541], [4.494, 1.259, 5.237], [7.33, 3.361, 11.869], [9.118, 10.096, 9.586], [8.356, 4.466, 9.704], [2.933, 8.398, 9.075], [1.29, 1.505, 9.596], [6.384, 8.428, 11.485], [8.563, 2.838, 5.777], [2.781, 1.236, 11.696], [8.208, 5.837, 5.748], [6.942, 1.848, 9.796], [2.876, 1.287, 7.324], [5.578, 1.391, 12.018], [8.455, 3.114, 7.391], [5.592, 3.574, 5.643], [1.516, 4.082, 12.827], [9.53, 8.482, 5.987], [0.432, 0.506, 7.316], [6.58, 5.996, 5.7], [1.726, 0.815, 5.038], [2.098, 7.831, 10.341], [4.114, 5.325, 6.634], [0.811, 6.047, 8.327], [7.326, 1.817, 5.362], [7.743, 7.666, 11.1], [4.176, 9.64, 11.783], [4.265, 0.68, 11.316], [4.842, 8.328, 11.11], [1.43, 6.865, 7.075], [7.058, 1.823, 11.412], [1.761, 5.754, 5.924], [8.178, 4.632, 11.298], [0.663, 4.051, 10.1], [8.563, 4.352, 5.092], [4.233, 6.951, 11.682], [5.712, 1.647, 7.476], [4.502, 8.377, 9.507], [5.797, 2.002, 5.905], [8.907, 8.594, 11.759], [2.737, 7.598, 7.705], [9.898, 2.016, 5.396], [8.209, 3.054, 21.149], [9.683, 10.052, 22.533], [1.648, 4.762, 19.274], [9.684, 3.053, 22.533], [1.845, 8.302, 21.43], [6.913, 8.307, 19.355], [0.479, 4.801, 22.901], [2.958, 6.552, 21.146], [6.641, 6.729, 16.915], [5.68, 6.554, 20.952], [8.538, 1.304, 22.962], [3.286, 4.803, 22.96], [8.207, 6.556, 21.149], [10.167, 5.968, 14.807], [5.736, 3.178, 18.767], [0.423, 6.458, 18.878], [0.478, 8.303, 22.904], [1.4, 3.024, 17.312], [5.678, 10.053, 20.952], [5.749, 9.894, 18.746], [6.385, 9.619, 16.891], [5.835, 8.181, 15.73], [0.432, 3.052, 20.945], [5.727, 1.302, 22.908], [2.961, 3.053, 21.145], [8.538, 8.305, 22.962], [4.432, 3.052, 22.536], [1.88, 6.664, 12.635], [7.096, 1.304, 21.437], [3.285, 1.304, 22.959], [9.357, 7.283, 17.111], [8.638, 10.057, 14.516], [7.097, 4.804, 21.435], [6.956, 3.07, 17.182], [1.452, 5.502, 14.157], [0.13, 10.224, 18.887], [0.429, 10.052, 20.946], [7.214, 7.376, 14.479], [0.43, 6.553, 20.947], [8.539, 4.805, 22.961], [2.863, 8.475, 17.592], [7.094, 8.304, 21.439], [1.848, 4.801, 21.43], [1.677, 1.228, 19.328], [8.358, 6.266, 15.546], [2.559, 1.307, 17.62], [9.164, 9.531, 17.334], [4.429, 10.052, 22.536], [1.606, 8.373, 19.312], [5.547, 10.048, 14.31], [9.634, 4.994, 18.784], [2.799, 4.639, 17.449], [1.846, 1.303, 21.429], [9.683, 6.553, 22.533], [9.624, 1.373, 18.943], [5.727, 4.802, 22.906], [6.365, 1.651, 14.829], [4.43, 6.551, 22.536], [5.682, 3.052, 20.951], [5.908, 6.55, 18.812], [3.881, 8.078, 15.908], [1.87, 6.586, 17.438], [3.285, 8.303, 22.958], [3.923, 10.382, 17.947], [0.478, 1.304, 22.901], [6.4, 1.288, 19.232], [3.988, 2.73, 17.771], [4.473, 8.02, 18.672], [10.442, 3.192, 18.749], [2.957, 10.053, 21.146], [8.207, 10.054, 21.149], [5.726, 8.303, 22.911], [9.168, 3.224, 16.936], [1.43, 10.091, 17.25], [5.967, 0.608, 14.572], [8.004, 3.531, 16.603], [9.501, 0.282, 14.787], [7.789, 4.344, 15.603], [9.283, 8.379, 17.781], [10.364, 1.012, 15.04], [4.533, 5.106, 18.328], [2.744, 4.897, 15.504], [9.602, 8.25, 19.045], [6.858, 4.788, 19.354]]}, "structure_after_r2SCAN": {"cell_angstrom": [10.5, 10.5, 28.0], "elements": "O O O Si O Si Si Si Si O O O Si O O Si O O Si O Si O O Si O Si O Si O Si O O O O O Si O O Si O Si O O O O O O Si O O O O O O O Si O Si Si Si Si O Si O O O O O Si O O O O Hf O Hf Hf O O O O O O O O O Hf Hf O O O Hf O Hf O O O O Hf O Hf O O O Hf O Hf Hf O O O O Hf Hf Hf O Hf Hf O Hf O O O Hf Hf Hf O O O Hf O Hf O O O O O O O O Hf O O O O O C C C O C O O O O O", "tags": "101001111001011111000011000010001111110101010010000100011110101101010100221221221222211121211122222122112111212212211112111122121221112121111222111111111111", "positions_angstrom": [[2.814, 5.383, 10.108], [8.64, 5.703, 7.318], [2.269, 9.833, 8.9], [5.654, 4.928, 6.508], [6.681, 10.021, 8.618], [5.969, 0.942, 8.875], [0.452, 3.784, 11.708], [2.778, 6.6, 11.223], [1.649, 4.838, 9.071], [6.353, 4.644, 7.955], [8.553, 8.902, 7.2], [0.251, 2.194, 11.828], [1.719, 0.686, 8.299], [8.234, 0.737, 11.781], [7.643, 6.137, 11.566], [9.299, 10.105, 11.194], [4.585, 0.79, 9.728], [0.395, 10.297, 11.47], [2.967, 1.622, 5.73], [2.766, 3.223, 5.419], [8.082, 9.222, 8.697], [2.188, 3.916, 7.788], [7.927, 7.792, 9.476], [1.253, 1.14, 11.142], [8.873, 7.211, 5.171], [7.969, 4.474, 8.165], [9.904, 9.843, 5.159], [2.728, 4.519, 6.373], [9.605, 4.587, 12.055], [0.227, 0.651, 5.7], [0.451, 7.987, 6.541], [4.494, 1.259, 5.237], [7.348, 3.373, 11.856], [9.124, 10.104, 9.572], [8.374, 4.468, 9.698], [2.937, 8.41, 9.066], [1.318, 1.551, 9.578], [6.428, 8.465, 11.44], [8.563, 2.838, 5.777], [2.793, 1.224, 11.688], [8.208, 5.837, 5.748], [6.934, 1.863, 9.791], [2.876, 1.287, 7.324], [5.597, 1.405, 12.028], [8.455, 3.114, 7.391], [5.592, 3.574, 5.643], [1.55, 4.042, 12.842], [9.53, 8.482, 5.987], [0.432, 0.506, 7.316], [6.58, 5.996, 5.7], [1.726, 0.815, 5.038], [2.148, 7.816, 10.347], [4.114, 5.325, 6.634], [0.811, 6.047, 8.327], [7.326, 1.817, 5.362], [7.785, 7.675, 11.098], [4.221, 9.64, 11.804], [4.293, 0.684, 11.328], [4.888, 8.353, 11.066], [1.43, 6.865, 7.075], [7.066, 1.838, 11.403], [1.761, 5.754, 5.924], [8.195, 4.642, 11.288], [0.705, 4.082, 10.131], [8.563, 4.352, 5.092], [4.329, 6.941, 11.605], [5.712, 1.647, 7.476], [4.511, 8.434, 9.474], [5.797, 2.002, 5.905], [8.942, 8.615, 11.758], [2.737, 7.598, 7.705], [9.898, 2.016, 5.396], [8.277, 2.986, 21.07], [9.751, 9.985, 22.454], [1.732, 4.711, 19.208], [9.752, 2.985, 22.454], [1.913, 8.234, 21.351], [6.988, 8.237, 19.26], [0.546, 4.733, 22.822], [3.026, 6.484, 21.066], [6.749, 6.675, 16.843], [5.747, 6.486, 20.872], [8.605, 1.236, 22.883], [3.354, 4.735, 22.88], [8.275, 6.488, 21.07], [10.299, 5.921, 14.797], [5.81, 3.107, 18.681], [0.508, 6.385, 18.786], [0.546, 8.235, 22.825], [1.47, 2.955, 17.269], [5.746, 9.985, 20.873], [5.824, 9.832, 18.655], [6.448, 9.547, 16.809], [5.964, 8.099, 15.649], [0.5, 2.984, 20.866], [5.794, 1.234, 22.829], [3.028, 2.985, 21.066], [8.606, 8.237, 22.883], [4.5, 2.984, 22.456], [2.013, 6.612, 12.625], [7.164, 1.236, 21.358], [3.353, 1.236, 22.88], [9.494, 7.191, 17.096], [10.583, 10.655, 14.43], [7.165, 4.736, 21.356], [6.966, 3.032, 17.037], [1.592, 5.472, 14.174], [0.228, 10.148, 18.81], [0.497, 9.984, 20.867], [7.449, 7.367, 14.433], [0.498, 6.485, 20.868], [8.607, 4.738, 22.882], [2.958, 8.401, 17.507], [7.162, 8.236, 21.36], [1.916, 4.733, 21.351], [1.764, 1.163, 19.225], [8.493, 6.203, 15.54], [2.654, 1.235, 17.49], [9.249, 9.437, 17.266], [4.497, 9.984, 22.457], [1.675, 8.305, 19.214], [6.238, 9.896, 14.102], [9.732, 4.897, 18.703], [2.892, 4.527, 17.406], [1.914, 1.235, 21.35], [9.751, 6.485, 22.454], [9.697, 1.272, 18.927], [5.795, 4.734, 22.827], [7.385, 1.349, 14.623], [4.498, 6.484, 22.457], [5.75, 2.984, 20.872], [5.985, 6.471, 18.745], [3.992, 8.049, 15.8], [1.971, 6.51, 17.354], [3.353, 8.235, 22.878], [3.984, 10.303, 17.898], [0.546, 1.236, 22.822], [6.467, 1.224, 19.15], [4.053, 2.655, 17.71], [4.55, 7.943, 18.604], [10.524, 3.091, 18.706], [3.025, 9.985, 21.067], [8.274, 9.986, 21.07], [5.794, 8.235, 22.832], [9.202, 3.056, 16.893], [1.505, 10.012, 17.157], [6.828, 0.372, 14.387], [8.072, 3.431, 16.513], [11.556, 0.686, 14.721], [7.944, 4.273, 15.523], [9.365, 8.303, 17.766], [12.557, 1.219, 15.012], [4.624, 5.025, 18.269], [2.896, 4.799, 15.461], [9.657, 8.185, 19.033], [6.941, 4.711, 19.267]]}, "run_times": ["melt and quench of 2 cells with the learned potential PET-MAD, 64 runs (156 atoms): 2,138 to 4,787 s each on 4 vCPUs (AMD EPYC, Intel Xeon).", "r²SCAN relaxation, 121 runs (156 atoms): 128 to 679 s each on 16 vCPUs (AMD EPYC, Intel Xeon).", "HSE06 single point, 3 runs (156 atoms): 426 to 552 s each on 16 vCPUs (AMD EPYC)."]}